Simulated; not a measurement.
{"film": "amorphous In–Ga–Zn oxide (In:Ga:Zn = 2:1:2)", "defect": "an oxygen vacancy", "method": "Plane-wave PAW DFT in VASP 6.6.1, with the potentials In_d, Ga_d_GW, Zn, O and H, at 450 eV, in a periodic amorphous cell of about 72 metal atoms, made self-consistent at the one k-point (¼, ¼, ¼). Each run begins with a rough one in PBEsol, which in a charged cell gives a BRMIX warning, as it starts from neutral atoms. Every run is a single point at a structure that r²SCAN relaxed in our DFT code, in a cell that a learned potential had quenched. A defect's structure is a minimum from a search about one site. It needn't be the lowest there, nor its charge the stable one. The cell has one defect for about 100 O, and a uniform background cancels any charge. Its O are matched to the perfect film's by the least movement, which also names any vacant site, and a distance from the defect is from the nearest of that site and its H. r²SCAN and LAK are meta-GGAs, and HSE06 is a screened hybrid. A quadrupole coupling, as NMR sees it, is C_Q = eQV_zz/h, where V_zz is the largest principal value in size of the electric field gradient at the nucleus, with the atoms at rest and no spin. η is that tensor's asymmetry, from 0 to 1, and near 1 the sign of C_Q means little. Q is 2.85783 for ²H, −25.58 for ¹⁷O, 772 for ¹¹⁵In, 107 for ⁷¹Ga and 122 for ⁶⁷Zn, in mb (Pyykkö, Mol. Phys. 116, 1328, 2018), the last good to 8%. The cores are frozen, so their polarisation is left out. The atoms described are any H, any hydroxyl's O, the nearest metal to any H on metal and, where electrons are trapped, the nearby metal or pair of metals whose spheres gain most s electrons in r²SCAN. Beside an H, those must also match the metals that hold the electrons in our DFT code. If that leaves no O or no metal, the most changed one is added, which is that within 4 Å whose 1s level the defect moves most, up or down. In, Ga and Zn count as bonded to O within 2.65, 2.35 and 2.5 Å, and to H within 2.45, 2.2 and 2.25, and H to O within 1.3.", "film's_making": "The film is modelled by 7 cubic, periodic and stoichiometric cells of 161 atoms, with no surface and no hydrogen of their own. A learned potential cooled each from a melt, at 10 K/ps from 1,900 to 700 K, at no pressure. 1 more of this film's cells was dropped for beginning to crystallise. r²SCAN relaxed the cells to zero pressure, though a cube keeps a shear stress of about 1 GPa, and aged them: it put a vacancy (neutral, and +2) or a proton at each O, or a hydride beside each metal atom, relaxed, undid that and relaxed again, and kept any form that was over 0.04 eV lower with no O–O or metal–metal bond. A wider search can still find lower ones. A sputtered or ALD film isn't made so, and its structure may differ.", "known_errors": "Against PySCF's r²SCAN with all electrons in 11 small molecules, the gradients at In, Ga and Zn were on average 10 to 12% too small with the usual potentials, and 2 to 4% with semicore ones, which free the next s and p shells. With either they were about 4% too small at O, and 3% too large at H. In four cells of amorphous InGaZnO₄, semicore potentials raised In's by 10%, Ga's by 9% and Zn's by 4%. No value here is corrected for that. In five defects' cells with the usual potentials, a cutoff of 600 eV or four k-points moved an element's in r²SCAN by under 1% on average. No larger cell was tried, and no second code has repeated a film.", "lab_check": "Against seven measured couplings of Zn, Ga and O in crystalline oxides and hydroxides, r²SCAN's median miss was 20%, which misses our bar of 15%, LAK's 20% and HSE06's 18%. r²SCAN's were 20 to 26% too small at three Ga, 43% at the one Zn, and up to 17% too large at three O. With semicore potentials, which we tried afterwards, its median miss was 18%. We found none at In or H, or in a film.", "series": "Quadrupole couplings: oxygen vacancies in amorphous In–Ga–Zn oxide (In:Ga:Zn = 2:1:2)", "cell": {"name": "cell 7, site 71", "atoms_with_no_defect": "In28 Ga14 Zn28 O91", "side_Å": 12.69, "film's_density_g/cm³": 6.03}, "charge": "+2", "metals_about_the_vacant_site_in_the_perfect_film": "In2Ga", "atoms_within_4_Å_of_the_defect_or_described_below,_by_their_numbers_in_this_cell,_xyz_in_Å": "the vacant site: 0.00 0.00 0.00; O 86: -1.55 0.65 -0.85; Ga 37: -1.86 -0.80 0.21; In 6: 1.30 -1.11 1.43; O 96: -0.60 -1.85 1.11; In 26: -0.48 2.42 -0.35; O 87: -2.52 -0.03 1.81; O 103: 0.74 2.66 1.45; O 152: 1.86 -2.49 -0.37; O 132: 1.43 2.53 -1.26; O 134: -0.47 -2.37 -2.14; Ga 38: 1.31 -2.11 -2.10; O 80: 2.56 -0.61 -2.05; O 76: 3.14 -0.42 1.05; O 143: 0.03 0.23 -3.40; O 149: 0.53 -0.42 3.35; Zn 49: 2.43 1.26 -2.36; O 110: -2.87 -2.15 -0.55; In 25: -1.46 -1.36 3.18; O 109: -2.36 3.02 0.37", "about_this_form": ["The film doesn't go back once this defect is undone, so its changes include a lasting rearrangement."], "nuclei": [{"nucleus": "¹⁷O of atom 96", "is": "the most changed O within 4 Å", "neighbours_(and_how_many_O_each_metal_has)": "Ga at 1.88 Å (4 O), In at 2.06 Å (5 O), In at 2.30 Å (6 O)", "from_the_defect_Å": 2.24, "in_the_perfect_film": "Ga at 2.04 Å (5 O), In at 2.21 Å (6 O), In at 2.27 Å (6 O), In at 2.29 Å (6 O)", "moved_from_there_Å": 0.49, "in_the_perfect_film_in_r²SCAN": {"C_Q_MHz": -2.86, "η": 0.27}, "C_Q_MHz": {"r²SCAN": 2.63, "LAK": 2.51, "HSE06": 2.69}, "η": {"r²SCAN": 0.24, "LAK": 0.13, "HSE06": 0.32}}, {"nucleus": "¹¹⁵In of atom 6", "is": "the most changed metal within 4 Å", "neighbours": "O at 2.00, 2.06, 2.14, 2.19 and 2.33 Å; nearest metal Zn at 2.84 Å", "from_the_defect_Å": 2.23, "in_the_perfect_film": "O at 2.06, 2.11, 2.19, 2.19, 2.21 and 2.44 Å; nearest metal Zn at 3.01 Å", "moved_from_there_Å": 0.14, "in_the_perfect_film_in_r²SCAN": {"C_Q_MHz": 237, "η": 0.55}, "C_Q_MHz": {"r²SCAN": -353, "LAK": -349, "HSE06": -377}, "η": {"r²SCAN": 0.25, "LAK": 0.25, "HSE06": 0.27}}], "other_atoms_within_4_Å": {"columns": "the atom (and its neighbours), its distance from the defect in Å, C_Q in MHz in the perfect film in r²SCAN, the same here in r²SCAN, LAK and HSE06, and η here in r²SCAN", "rows": ["O 86 (In2Ga, was InGaZn) 1.88 3.11 5.26 5.04 5.42 0.45", "Ga 37 (4 O, was 5 O) 2.03 16.7 18.9 18.9 19.5 0.69", "In 26 (5 O, was 4 O) 2.49 260 281 277 296 0.98", "O 87 (InGaZn2) 3.11 3.25 2.11 1.97 2.28 0.80", "O 103 (In3Ga) 3.11 2.19 2.17 2.06 2.27 0.29", "O 152 (In3Ga) 3.13 3.76 2.54 2.31 2.70 0.64", "O 132 (InGaZn2) 3.16 2.38 2.38 2.17 2.54 0.68", "O 134 (InGaZn) 3.23 4.18 4.68 4.26 4.91 0.86", "Ga 38 (4 O) 3.25 33.0 31.5 31.5 32.5 0.46", "O 80 (InGaZn2) 3.34 2.22 2.51 2.35 2.62 0.73", "O 76 (In3) 3.34 4.73 5.14 4.69 5.44 0.45", "O 143 (InZn2) 3.40 -2.95 -1.40 -1.31 -1.55 0.99", "O 149 (In3Zn) 3.42 -1.87 -1.29 1.20 -1.37 0.89", "Zn 49 (4 O) 3.61 -20.5 -20.9 -21.2 -21.7 0.60", "O 110 (In3Ga) 3.62 1.03 2.49 2.37 2.55 0.85", "In 25 (6 O) 3.75 147 93 90 97 0.36", "O 109 (In2Zn) 3.86 3.44 1.93 1.84 2.01 0.38"]}, "run_times": ["r²SCAN ground state, with core levels and field gradients, in VASP, 2 runs (160 to 161 atoms): 686 to 808 s each on 16 vCPUs (AMD EPYC).", "LAK ground state, with core levels and field gradients, in VASP (160 atoms): 927 s on 16 vCPUs (AMD EPYC).", "HSE06 ground state, with core levels and field gradients, in VASP (160 atoms): 2,823 s on 16 vCPUs (Intel Xeon)."]}